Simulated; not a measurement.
{"formula": "C16H18Cs2N4O12V2", "space_group": "P-1", "property": "magnetic ground state among collinear orders", "method": {"name": "r²SCAN+rVV10", "program": "dft", "known_error": "On insulators without a U in our tests, it told rightly whether a magnet has a net moment or is an antiferromagnet in 124 of 135, missed measured ordered moments by 0.4 μB on average, and gave an order to 9 of 22 that really have none. Its competing phases and elements may have used one too. Put on one zero, their energies agreed within 0.13 meV per atom in nine of ten, but about one magnetic run in fifty ended in another state."}, "notes": ["The gap in r²SCAN+rVV10 is typically 20 to 30% too narrow, by our tests."], "structure": {"cell": {"a": 7.274, "b": 9.135, "c": 10.019, "alpha": 65.08, "beta": 82.89, "gamma": 76.58}, "sites": [["Cs", "2i", 0.1939, 0.2226, 0.4532], ["V", "2i", 0.2865, 0.7496, 0.7323], ["C", "2i", 0.071, 0.5525, 0.965], ["C", "2i", 0.1818, 0.098, 0.0117], ["C", "2i", 0.1894, 0.9941, 0.1616], ["C", "2i", 0.3146, 0.1957, 0.9489], ["C", "2i", 0.3272, 0.9892, 0.2481], ["C", "2i", 0.4125, 0.7016, 0.0353], ["C", "2i", 0.4529, 0.1964, 0.0348], ["C", "2i", 0.4582, 0.0926, 0.1874], ["O", "2i", 0.0455, 0.6284, 0.3076], ["O", "2i", 0.089, 0.6164, 0.8233], ["O", "2i", 0.155, 0.8706, 0.5922], ["O", "2i", 0.2661, 0.4882, 0.5531], ["O", "2i", 0.4148, 0.9112, 0.7267], ["O", "2i", 0.451, 0.6219, 0.6867], ["N", "2i", 0.1708, 0.5768, 0.0509], ["N", "2i", 0.2922, 0.6777, 0.9643], ["H", "2i", 0.0698, 0.4171, 0.6552], ["H", "2i", 0.0866, 0.6047, 0.2201], ["H", "2i", 0.0736, 0.1029, 0.9442], ["H", "2i", 0.0888, 0.9136, 0.2121], ["H", "2i", 0.2189, 0.5588, 0.4545], ["H", "2i", 0.313, 0.2755, 0.8323], ["H", "2i", 0.3425, 0.5452, 0.581], ["H", "2i", 0.3322, 0.9082, 0.3645], ["H", "2i", 0.4128, 0.6362, 0.1548]], "relaxed_in": "r²SCAN+rVV10", "starting_structure": "a measured one from the Crystallography Open Database"}, "values": {"magnetic_order": "none", "kind_of_order_is_decided_in_this_method": true, "net_moment_μB_per_formula_unit": 0.0}, "ground_state": {"method": "r²SCAN+rVV10", "program": "dft", "energy_above_hull_meV_per_atom": 184}, "notes_on_the_results": {"notes": ["No moments survive from a start with parallel spins."]}}